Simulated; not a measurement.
{"formula": "Bi4FeS7", "space_group": "C2/m", "property": "dielectric response", "method": {"name": "r²SCAN finite displacements for the vibrations and the Born charges, by forces and Berry phases, and PBEsol+U (U = 3.5 eV on Fe) perturbation theory for the electronic permittivity, at 0 K, in its magnetic order", "program": "dft", "known_error": "In our tests on magnetic insulators, nearly all with a U, PBEsol's electronic permittivity on its own structures was typically 17% above the measured one (17 crystals, whose mean errors ran from 5 to 40%), and in CrN, where it stood in as it does here, both permittivities were about 35% above those of one measured film."}, "notes": ["The remaining notes are on the crystal's structure and ground state.", "r²SCAN's large moments can open a gap in a chalcogenide or pnictide of Fe, Co or Ni that is really a metal, as FeSe is, though a real gap may also be over twice as wide.", "r²SCAN can choose the wrong magnetic order, or give one to a crystal that really has none."], "caution": "Some of these results are doubtful; see the notes after them.", "structure": {"cell": {"a": 12.75, "b": 3.985, "c": 11.936, "beta": 104.33}, "sites": [["Bi", "4i", 0.1202, 0, 0.4233], ["Bi", "4i", 0.3175, 0, 0.1563], ["Fe", "2a", 0, 0, 0], ["S", "2d", 0, 0.5, 0.5], ["S", "4i", 0.0306, 0, 0.8103], ["S", "4i", 0.2535, 0, 0.6395], ["S", "4i", 0.3534, 0, 0.9505]], "relaxed_in": "r²SCAN", "starting_structure": "a measured one from the Crystallography Open Database"}, "values": {"static_permittivity": null, "electronic_permittivity": null, "ionic_permittivity": null, "refractive_index": null, "principal_refractive_indices": null, "birefringence": null, "reflectance_below_the_gap": null, "electronic_polarisability_Å3_per_formula_unit": null, "static_permittivity_tensor": null, "electronic_permittivity_tensor": null, "born_charges_e": null, "infrared_active_frequencies_cm-1": null, "permittivity_that_each_adds": null, "other_optical_frequencies_cm-1": null, "highest_polar_longitudinal_frequency_cm-1": null}, "ground_state": {"method": "r²SCAN", "program": "dft", "energy_above_hull_meV_per_atom": 31, "magnetic_order": "antiferromagnetic"}, "notes_on_the_results": {"notes": ["Perturbation theory here doesn't take r²SCAN with spin, so the electronic permittivity is PBEsol+U's, on the same structure. HSE06 gave no electronic permittivity. The response to a field didn't converge with the k-points of our usual mesh, and no finer one was run. So PBEsol stood in for HSE06, with a U of 3.5 eV on Fe. In our tests PBEsol+U's value was 8 to 34% above HSE06's in seven magnets, and 81% in one with a narrow gap, so it doesn't compare well with another crystal's in HSE06.", "The numbers that follow are only as calculated, and are too unsure to count as results. The response to a field didn't converge with the k-points of our usual mesh, and a run on a finer one gave no result. The DFT code puts the error of ε∞ at 1.5.", "Electronic permittivity ε∞, with the ions held: 16.18 along b, and from 11.13 to 13.26 in the plane of a and c, with a mean of 13.53. Well below the gap and above the vibrations, the mean gives a refractive index of 3.678, and the birefringence is 0.686.", "Born charges in e, as means over directions, with their range over an element's sites: Bi +4.79 to +5.80, Fe +2.76, S −4.23 to −2.97.", "The static permittivity is too unsure to count as a result. A polar vibration, at 15 cm⁻¹, is too near zero to tell whether the crystal would distort, since for such a vibration a real frequency under 20 cm⁻¹ can't be told from an imaginary one. As calculated, the static permittivity would be 472 along b, and from 30.2 to 103 in the plane of a and c, with a mean of 202. The polar vibrations' mean frequency, weighted by what each adds and taken over inverse squares, is only roughly 22 cm⁻¹.", "Optical vibrations at Γ, without the longitudinal shift, run from 15 to 304 cm⁻¹, and number 33. The lowest optical vibration's kinetic energy is 77% Bi, 12% S and 11% Fe, and the highest one's 76% S and 17% Fe. With the field that a long polar wave brings, the highest frequency in any direction is 317 cm⁻¹, and that vibration's kinetic energy is 67% S and 27% Fe.", "Spin–orbit coupling closes the gap in r²SCAN, so these values, which leave it out, may be far off.", "For comparison, the crystal was relaxed again and calculated wholly in PBEsol, with a U of 3.5 eV on Fe. Its volume there is 4.1% smaller. That gives a mean electronic permittivity of 14.71 and a static one of 83.8, with the lowest vibration at 15 cm⁻¹. That relaxation, and any run in PBEsol with phonons or Berry phases, count in this record's times, but not in its values."]}, "run_times": {"this_property": ["r²SCAN finite-difference Γ-point phonons with their ground state, 2 runs (24 atoms, spin-polarised): 30 min (40 k-points) and 2.2 h (180 k-points) on 16 vCPUs (AMD EPYC).", "r²SCAN single point with Berry-phase polarisation, 25 runs (24 atoms, 300 k-points, spin-polarised): 8.0 to 21 min each on 32 vCPUs (AMD EPYC), summing to 5.9 h.", "HSE06 single point (24 atoms, 20 k-points, spin-polarised): 1.8 min on 16 vCPUs (AMD EPYC).", "HSE06 DFPT permittivity and Born charges with their ground state (24 atoms, 20 k-points, spin-polarised): 2.6 h on 32 vCPUs (AMD EPYC).", "PBEsol+U single point, 6 runs (24 atoms, spin-polarised): from 12 s (15 k-points, light settings) to 64 s (20 k-points) on 4 vCPUs (AMD EPYC), summing to 3.1 min.", "PBEsol+U single point, 2 runs (24 atoms, spin-polarised): 18 s (90 k-points) and 27 s (80 k-points) on 16 vCPUs (AMD EPYC).", "PBEsol+U search for the lowest filling of the orbitals, 3 runs (24 atoms, 10 k-points, spin-polarised, light settings): 24 s to 3.5 min each on 4 vCPUs (AMD EPYC), summing to 5.0 min.", "PBEsol+U single point with band energies, 6 runs (24 atoms, spin-polarised): from 20 s (80 k-points, bands at 15 k-points) to 43 s (90 k-points, bands at 63 k-points) on 16 vCPUs (AMD EPYC), summing to 3.1 min.", "PBEsol+U DFPT permittivity and Born charges with their ground state (24 atoms, 40 k-points, 160-point k-mesh for the field's response in a reduced basis, spin-polarised): 9.1 min on 32 vCPUs (AMD EPYC).", "PBEsol+U DFPT permittivity and Born charges with their ground state, out of memory (24 atoms, 180 k-points, spin-polarised): 2.7 h on 32 vCPUs (Intel Xeon).", "PBEsol+U relaxation (24 atoms, 20 k-points, spin-polarised, 6 steps): 26 s on 16 vCPUs (AMD EPYC).", "PBEsol+U DFPT Γ-point phonons, permittivity and Born charges with their ground state (24 atoms, 60 k-points, spin-polarised): 2.1 h on 32 vCPUs (AMD EPYC).", "PBEsol+U DFPT Γ-point phonons with their ground state (24 atoms, 180 k-points, spin-polarised): 5.1 h on 32 vCPUs (AMD EPYC).", "Together these used 639 vCPU-hours."]}}